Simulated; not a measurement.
{"formula": "GdY2Mg3ZnGa2", "space_group": "Amm2", "property": "plasma frequency and Fermi velocity", "method": {"name": "r²SCAN", "program": "The DFT code and BoltzTraP2 26.3.1", "known_error": "In our tests on 28 metals, its plasma frequencies missed the measured ones by 13% in the median and were mostly too high, most of all in the magnets Fe and FeSn, at 1.7 and 2.6 times the measured."}, "notes": ["BoltzTraP2 interpolated the bands from 2822 irreducible k-points. The sums over the Fermi surface are at 300 K, without spin–orbit coupling. The plasma frequency is Drude's, unscreened. All electrons are taken to have one mean free path λ, which isn't calculated. Correlations that make electrons heavier are left out.", "These are the figures of the magnetic order that is given, and can change much with that order.", "The remaining notes are on the crystal's structure and ground state.", "r²SCAN can choose the wrong magnetic order in a metal."], "values": {"plasma_frequency_eV": 2.36, "rms_fermi_velocity_1e5_m_per_s": 3.48, "resistivity_times_mean_free_path_1e-16_ohm_m2": 33.2, "lowest_plasma_frequency_eV": 1.21, "highest_plasma_frequency_eV": 3.65, "resistivity_times_mean_free_path_along_best_axis_1e-16_ohm_m2": 14.3, "resistivity_times_mean_free_path_along_worst_axis_1e-16_ohm_m2": 113}, "structure": {"cell": {"a": 4.387, "b": 12.705, "c": 7.301}, "sites": [["Gd", "2a", 0, 0, 0], ["Y", "4d", 0, 0.2109, 0.3672], ["Mg", "2b", 0.5, 0, 0.3347], ["Mg", "4e", 0.5, 0.1214, 0.6992], ["Zn", "2a", 0, 0, 0.576], ["Ga", "4e", 0.5, 0.1674, 0.0784]], "relaxed_in": "r²SCAN", "starting_structure": "a calculated one from the Open Quantum Materials Database"}, "ground_state": {"method": "r²SCAN", "program": "dft", "energy_above_hull_meV_per_atom": 0, "magnetic_order": "antiferromagnetic"}, "notes_on_the_results": {"notes": ["The plasma frequency is 3.65 eV along a, 1.38 along b and 1.21 along c, with a root mean square of 2.36. On their own k-mesh, these sums have 0.40 states per eV and atom at the Fermi level.", "The resistivity times λ is 14.3 × 10⁻¹⁶ Ω m² along a, 84.8 along b and 113 along c, with a harmonic mean of 33.2."]}, "run_times": {"this_property": ["r²SCAN single point with band energies, 14 runs (18 atoms, 240 k-points, spin-polarised): from 2.3 min (bands at 56 k-points) to 6.2 min (bands at 564 k-points) on 16 vCPUs (Intel Xeon), summing to 64 min.", "BoltzTraP2, band interpolation and Boltzmann transport, 5 runs (18 atoms, 24 bands): from 4 s (56 irreducible k-points) to 64 s (2,822 irreducible k-points) on 4 vCPUs (AMD EPYC), summing to 88 s.", "Together these used 17 vCPU-hours."]}}